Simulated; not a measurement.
{"formula": "LiSrP", "space_group": "P6_3/mmc", "property": "surface energy and band edges", "of": {"face": "(0 0 0 1)", "termination": "half a plane of LiP, with Sr at 2.01 Å beneath it as cut"}, "method": {"name": "r²SCAN on a slab, with HSE06 for the band edges that are marked so", "program": "dft", "known_error": "In our tests on ten faces, ionisation energies were on average 0.4 eV off in HSE06 and 0.8 in r²SCAN, and up to 1.1 and 1.7 too low (MgO), and seven faces' affinities 0.3 and 0.4 eV off on average, and up to 0.9 and 1.2; the surface energy is untested."}, "notes": ["The band edges are the crystal's own, and leave out the face's states in the gap.", "The cut leaves half of one plane on each side, and a face that ends in a whole plane can have very different values.", "The slab is bare and stoichiometric. A learned potential (PET-OMat) chose its cut and starting positions, from which r²SCAN relaxed it, with its middle held. A reconstruction may have been missed.", "The remaining notes are on the crystal's structure and ground state.", "The gap in r²SCAN is typically 20 to 30% too narrow, by our tests."], "caution": "Some of these results are doubtful; see the notes after them.", "values": {"surface_energy_J_per_m2": 0.98, "ionisation_energy_eV": 4.07, "electron_affinity_eV": 2.32, "ionisation_energy_hse06_eV": 4.3, "electron_affinity_hse06_eV": 2.22, "gap_at_face_eV": 1.15, "filled_surface_states_above_valence_top_eV": 0.14, "empty_surface_states_below_conduction_bottom_eV": 0.45, "tensile_surface_stress_averaged_over_directions_N_per_m": 0.1, "outer_atoms_move_out_from_slab_middle_A": {"Li": 0.73, "P": -0.32}}, "structure": {"cell": {"a": 4.373, "c": 8.047}, "sites": [["Li", "2c", "1/3", "2/3", 0.25], ["Sr", "2a", 0, 0, 0], ["P", "2d", "1/3", "2/3", 0.75]], "relaxed_in": "r²SCAN", "starting_structure": "a calculated one from the Materials Project", "slab": {"atoms": 36, "thickness_A": 24.1, "surface_cell": {"a": 4.37, "b": 7.57, "gamma": 90.0}}}, "ground_state": {"method": "r²SCAN", "program": "dft", "energy_above_hull_meV_per_atom": 0, "magnetic_order": "none"}, "notes_on_the_results": {"notes": ["Relaxing moves Li atoms by up to 1.0 Å, so the values are of a face that has rearranged, and may no longer end as it was cut.", "The cut breaks 18.1 Sr–P (3.23 Å) and 6.0 Li–P (2.52 Å) bonds per nm², besides 18.1 Li–Sr (3.23 Å) contacts, for the two new faces together.", "Another cut of this face gives 0.92 J/m²."]}, "run_times": {"this_property": ["The learned potential PET-OMat, first guess at the structure, which DFT may not use (6 atoms): 9 s on 4 vCPUs (AMD EPYC).", "The learned potential PET-OMat, screening and relaxations of candidate slabs, 3 runs (at most 128 atoms): from 25 s (1 face) to 6.3 min (13 faces) on 16 vCPUs, summing to 8.0 min.", "r²SCAN relaxation in a fixed cell, 2 runs (cell with vacuum): 9 s (24 atoms, 8 k-points, 3 steps) and 25 s (60 atoms, 4 k-points, 5 steps) on 16 vCPUs (AMD EPYC).", "r²SCAN single point, 4 runs: from 3 s (6 atoms, 105 k-points) to 48 s (60 atoms, 9 k-points, cell with vacuum) on 4 vCPUs (Intel Xeon 6975P-C), summing to 81 s.", "r²SCAN relaxation in a fixed cell, 6 runs (cell with vacuum): from 11 s (24 atoms, 12 k-points, 6 steps) to 79 s (84 atoms, 4 k-points, 5 steps) on 16 vCPUs (Intel Xeon), summing to 3.4 min.", "r²SCAN single point, 5 runs (cell with vacuum): from 14 s (36 atoms, 15 k-points) to 57 s (84 atoms, 9 k-points) on 16 vCPUs (Intel Xeon), summing to 2.4 min.", "r²SCAN single point, 7 runs: from 15 s (12 atoms, 45 k-points) to 99 s (36 atoms, 15 k-points, cell with vacuum) on 4 vCPUs (Intel Xeon), summing to 4.3 min.", "r²SCAN single point with band energies, 4 runs (cell with vacuum): from 26 s (36 atoms, 15 k-points, bands at 26 k-points) to 3.3 min (84 atoms, 9 k-points, bands at 17 k-points) on 16 vCPUs (Intel Xeon), summing to 6.5 min.", "r²SCAN single point with band energies, 2 runs (6 atoms, bands at 1 k-point): 5 s (75 k-points) and 6 s (81 k-points) on 4 vCPUs (Intel Xeon).", "HSE06 single point with band energies (6 atoms, 81 k-points, bands at 1 k-point): 11 s on 16 vCPUs (Intel Xeon).", "HSE06 single point, 4 runs (cell with vacuum): from 42 s (24 atoms, 6 k-points) to 3.1 min (60 atoms, 4 k-points) on 16 vCPUs (Intel Xeon), summing to 5.8 min.", "Together these used 7.6 vCPU-hours.", "These runs were for 4 cuts of its faces together."]}}